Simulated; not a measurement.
{"formula": "BaCaF4", "space_group": "I4_1/amd", "property": "electric field gradients and quadrupole couplings", "method": {"name": "r²SCAN", "program": "dft", "known_error": "In our tests on 74 crystals, 83 quadrupole couplings of various elements lay typically 10% from the measured ones, and within 25% four times in five, though small ones can be far off."}, "notes": ["The gradients are for atoms at rest. Vzz is the tensor's principal value of largest size. A coupling is the size of eQVzz/h, for the isotope's tabulated quadrupole moment Q (Stone, IAEA, INDC(NDS)-0833, 2021).", "The remaining notes are on the crystal's structure and ground state.", "The gap of a halide in r²SCAN is typically 25 to 35% too narrow, by our tests."], "structure": {"origin_choice": 2, "cell": {"a": 5.881, "c": 11.433}, "sites": [["Ba", "4a", 0, 0.75, 0.125], ["Ca", "4b", 0, 0.25, 0.375], ["F", "16f", 0.2796, 0, 0]], "relaxed_in": "r²SCAN", "starting_structure": "a calculated one from the Alexandria database"}, "values": {"sites": {"Ba": {"Vzz_1e21_V_per_m2": 6.49, "asymmetry": 0.0, "Vzz_axis": "along c", "isotope": "137Ba", "quadrupole_coupling_size_MHz": 37.1, "highest_NQR_line_MHz": 18.5}, "Ca": {"Vzz_1e21_V_per_m2": -0.43, "asymmetry": 0.0, "isotope": "43Ca", "quadrupole_coupling_size_MHz": 0.424, "highest_NQR_line_MHz": 0.091}, "F": {"Vzz_1e21_V_per_m2": 1.7, "asymmetry": 0.28}}}, "ground_state": {"method": "r²SCAN", "program": "dft", "energy_above_hull_meV_per_atom": 55, "magnetic_order": "none"}, "run_times": {"this_property": ["r²SCAN single point with electric field gradients (12 atoms, 200 k-points): 7 s on 4 vCPUs (AMD EPYC)."]}}